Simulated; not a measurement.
{"formula": "RbSrNbS4", "space_group": "P2_1/m", "property": "relaxed structure and formation energy", "method": {"name": "r²SCAN+rVV10", "program": "dft"}, "notes": ["A learned potential took the relaxation's first steps, and DFT finished it. No distortion of lower symmetry was looked for, except any that an order of spins or orbitals brings, so the crystal may be unstable against one.", "The hull is built from a list of measured and predicted phases of these elements, in the same method. Most of those were relaxed by a learned potential and then loosely by DFT, which in a few left the potential's cell as it was.", "In our tests the cohesive energies of 22 transition metals missed by 0.4 eV per atom on average, and a compound carries its elements' errors in proportion.", "A label such as S1 counts that element's sites, in the structure's order.", "Our list of phases has no other structure of this formula, so none was compared.", "The gap in r²SCAN+rVV10 is typically 20 to 30% too narrow, by our tests."], "caution": "Some of these results are doubtful; see the notes after them.", "structure": {"cell": {"a": 6.971, "b": 6.867, "c": 8.994, "beta": 107.92}, "sites": [["Rb", "2e", 0.2214, 0.25, 0.4338], ["Sr", "2e", 0.2694, 0.25, 0.9483], ["Nb", "2e", 0.7127, 0.25, 0.8142], ["S", "2e", 0.9052, 0.25, 0.0684], ["S", "2e", 0.9108, 0.25, 0.6552], ["S", "4f", 0.502, 0.008, 0.2283]], "relaxed_in": "r²SCAN+rVV10", "before_relaxation": {"source": "a calculated one from the Alexandria database", "space_group": "P2_1/m", "cell": {"a": 7.097, "b": 7.023, "c": 9.206, "beta": 107}, "sites": [["Rb", "2e", 0.2244, 0.25, 0.4338], ["Sr", "2e", 0.2718, 0.25, 0.9487], ["Nb", "2e", 0.7213, 0.25, 0.8211], ["S", "2e", 0.9105, 0.25, 0.0679], ["S", "2e", 0.9194, 0.25, 0.6641], ["S", "4f", 0.4902, 0.005, 0.2196]]}}, "values": {"formation_energy_eV_per_atom": -1.645, "energy_above_hull_meV_per_atom": 0, "cohesive_energy_eV_per_atom": 4.77, "band_gap_eV": 2.44, "gap_is_direct": false, "least_direct_gap_eV": 2.46, "density_g_per_cm3": 3.2, "volume_Å3_per_atom": 29.26, "magnetic_order": "none", "dimensions_of_bonding": 3, "is_polar": false, "nearest_neighbours_Å": {"Nb–S": 2.27, "Sr–S": 3.02, "Rb–S": 3.35}, "neighbours": {"Rb": "8 S at 3.35 to 3.58 Å", "Sr": "8 S (6 at 3.02 to 3.12 and 2 at 3.63 Å) and 2 Nb at 3.65 and 3.69 Å [1 more S at 4.23 Å]", "Nb": "4 S at 2.27 Å [NbS₄ tetrahedron, angles 102 to 113°]", "S1": "1 Nb at 2.27 Å, 3 Sr (1 at 3.05 and 2 at 3.63 Å) and 1 Rb at 3.35 Å", "S2": "1 Nb at 2.27 Å, 1 Sr at 3.02 Å and 3 Rb (1 at 3.36 and 2 at 3.58 Å)", "S3": "1 Nb at 2.27 Å, 2 Sr at 3.04 and 3.12 Å and 2 Rb at 3.50 and 3.53 Å"}, "lowest_mixture_of_other_formulas": [{"formula": "RbNb2S4", "space_group": "Pbcm", "share_of_atoms": 0.333, "formation_energy_eV_per_atom": -1.457, "structure_is_by_analogy": true}, {"formula": "SrS", "space_group": "Fm-3m", "share_of_atoms": 0.286, "formation_energy_eV_per_atom": -2.489, "structure_is_from": "the Materials Project"}, {"formula": "Rb3Nb2S11", "space_group": "P2_1/c", "share_of_atoms": 0.254, "formation_energy_eV_per_atom": -1.007, "structure_is_from": "the Materials Project"}, {"formula": "Rb3NbS4", "space_group": "Pnma", "share_of_atoms": 0.127, "formation_energy_eV_per_atom": -1.472, "structure_is_from": "the Materials Project"}], "energy_above_that_mixture_meV_per_atom": -5}, "notes_on_the_results": {"notes": ["In a separate calculation of its elastic constants at 0 K, a strain lowered the structure's energy, so it came out mechanically unstable. These values are for it undistorted.", "Through its 8 S, Sr shares edges with 4 Sr and 4 Nb, and corners with 2 Sr. Through its 4 S, Nb shares edges with 4 Sr. That count leaves out Rb.", "The formation energy is relative to bcc Rb, fcc Sr (ferromagnetic in r²SCAN+rVV10, unlike the real metal; the moments lower that metal by about 8 meV per Sr atom), bcc Nb and orthorhombic S₈.", "The relaxed crystal is itself among the listed phases, one from Alexandria.", "No moments survive from a start with parallel spins.", "The band gap is indirect, from a point near k = (0.33, 0, 0.25) to Γ. The least direct gap lies at Γ. Here k is in the reciprocal axes of the conventional cell."], "on_the_method": {"known_error": "On compounds with a large volume per atom in our tests, it missed measured formation enthalpies by 0.06 eV per atom and volumes by 1.7% on average. Its competing phases and elements may have used any of our builds. Put on one zero, their energies agreed within 0.13 meV per atom in nine of ten, but about one magnetic run in fifty ended in another state."}}, "run_times": {"relaxation_and_ground_state": ["The learned potential PET-MAD, first guess at the structure, which DFT may not use (14 atoms): 14 s on 4 vCPUs (AMD EPYC).", "r²SCAN+rVV10 single point (14 atoms, 24 k-points, spin-polarised): 23 s on 4 vCPUs (AMD EPYC).", "r²SCAN+rVV10 single point (14 atoms, 96 k-points): 9 s on 16 vCPUs (AMD EPYC).", "r²SCAN+rVV10 relaxation (14 atoms, 24 k-points, 5 steps): 9 s on 16 vCPUs (AMD EPYC).", "r²SCAN+rVV10 single point with band energies, 2 runs (14 atoms, 24 k-points): 8 s (bands at 27 k-points) and 13 s (bands at 76 k-points) on 16 vCPUs (AMD EPYC).", "Together these used 13 vCPU-minutes."]}}